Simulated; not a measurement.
{"formula": "KCu2IBr2", "space_group": "P2_1/m", "property": "refractive index and optical absorption", "method": {"name": "r²SCAN+rVV10 by independent particles, moved to HSE06's gap, without excitons, local fields, phonons or spin–orbit coupling", "program": "dft", "known_error": "In our tests on 54 crystals with direct gaps over 1.2 eV, it missed the refractive index measured below the gap by 3% on average, while Abbe numbers were about a quarter too high, and absorption near the edge was often only half the measured."}, "notes": ["If p, d or f levels of I form a band edge, spin–orbit coupling mixes them, which can brighten a weak or forbidden transition, though not one that parity forbids, and can shrink the spread between polarisations.", "The onsets share the error of HSE06's gap. In our tests on 80 compounds of Cu or Ag, HSE06 missed the measured gap by 0.35 eV on average, and was usually too narrow.", "The remaining notes are on the crystal's structure and ground state.", "r²SCAN binds monovalent Cu in halides too weakly against divalent Cu and the metal, by 0.3 to 0.5 eV for each Cu atom in our tests against measurement. So it makes the real CuCl, CuBr and CuI unstable, and halides with less Cu too stable.", "r²SCAN+rVV10 puts Cu's and Ag's filled d levels too high, so such a compound's gap is typically 1 to 2 eV too narrow, and can close."], "caution": "Some of these results are doubtful; see the notes after them.", "values": {"refractive_index_at_long_wavelengths": 2.0, "electronic_permittivity": 3.99, "refractive_index_at_589_nm": 2.06, "refractive_index_at_589_nm_by_polarisation": {"along b": 2.03, "at 38° from c": 2.05, "at 17° from a": 2.11}, "birefringence_at_long_wavelengths": 0.062, "birefringence_at_589_nm": 0.08, "abbe_number": 20, "onset_of_direct_absorption_at_1_per_μm_eV": 3.57, "onset_above_band_gap_eV": 0.27, "onset_of_direct_absorption_at_10_per_μm_eV": 4.3, "direct_absorption_at_589_nm_per_μm": 0, "efficiency_of_an_ideal_solar_cell_0.5_μm_thick_by_direct_absorption_percent": 1.1}, "structure": {"cell": {"a": 7.692, "b": 5.286, "c": 8.548, "beta": 110.22}, "sites": [["K", "2e", 0.1736, 0.25, 0.3646], ["Cu", "4f", 0.3907, 0.4996, 0.8482], ["I", "2e", 0.708, 0.25, 0.9246], ["Br", "2e", 0.0994, 0.25, 0.7191], ["Br", "2e", 0.6091, 0.25, 0.3976]], "relaxed_in": "r²SCAN+rVV10", "starting_structure": "a calculated one from the Open Quantum Materials Database"}, "ground_state": {"method": "r²SCAN+rVV10", "program": "dft", "energy_above_hull_meV_per_atom": 12, "magnetic_order": "none"}, "notes_on_the_results": {"notes": ["Every transition is moved up by 0.99 eV, which makes the least direct gap 3.30 eV, as in HSE06. That is also its band gap.", "The transition across r²SCAN+rVV10's least direct gap, at Γ, is weak: its Kane energy 2|p|²/m is 0.45 eV, as a mean over polarisations. The first transition at that point whose mean Kane energy is 1 eV or more lies 0.62 eV higher.", "Some polarisation reaches 1 per μm at 3.37 eV, and at 3.87 eV all of them do, a spread of 0.50 eV. The first polarisation lies at 42° from c and the last at 32° from c, 74° apart.", "Up to 10 eV, the mean ε₂, smoothed by 0.1 eV, has peaks of 2.9 at 4.7 eV, 3.2 at 5.5 eV and 6.5 at 8.5 eV.", "Spin–orbit coupling, which is left out, narrows the least direct gap by 0.09 eV, and may move the onsets by as much."]}, "run_times": {"this_property": ["HSE06 single point with band energies (12 atoms, 45 k-points, bands at 7 k-points): 33 s on 16 vCPUs (Intel Xeon).", "r²SCAN+rVV10 single point with independent-particle optics (12 atoms, 48 k-points, 137 bands, k·p interpolation between the k-points): 87 s on 4 vCPUs (Intel Xeon).", "r²SCAN+rVV10 single point with independent-particle optics (12 atoms, 48 k-points, 1 k-point for the optics, 22 empty bands): 43 s on 4 vCPUs (Intel Xeon).", "Together these used 17 vCPU-minutes."]}}